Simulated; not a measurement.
{"formula": "CdS", "space_group": "F-43m", "property": "point defect", "of": {"defect": "interstitial Cr"}, "method": {"name": "HSE06 supercell at one k-point, with the atoms relaxed from where r²SCAN left them after a search in PBEsol, and corrected for its size, with r²SCAN's changes of energy in a larger supercell of 128 atoms", "program": "VASP 6.6.1, with our DFT code for the band gap and the permittivities, and pydefect 0.10.1 for the correction", "known_error": "Twelve levels of V to Ni in five semiconductors, none an oxide or halide, lay 0.2 eV too near the valence band on average and up to 0.75; those tests had no larger supercell and no relaxation in the hybrid. This method failed a later check on impurities of many sorts, though it would have passed without the cases in Ge. It missed 11 of 52 measured levels, and we allowed at most a fifth. With each missed one put at a band edge, it was off by 17% of the gap on average, and a guess of mid-gap by 24%. That leaves out 54 more, which it hadn't settled or hadn't been run for. Of the 33 in hosts other than Ge it missed 2, and was off by 9%, against that guess's 24%."}, "notes": ["Only its likeliest places were calculated, so a lower one may have been missed. Only the nearest neighbours are listed, so longer bonds may be left out.", "The remaining notes are on the crystal's structure and ground state.", "The gap in r²SCAN is typically 20 to 30% too narrow, by our tests."], "caution": "Some of these results are doubtful; see the notes after them.", "structure": {"cell": {"a": 5.878}, "sites": [["Cd", "4a", 0, 0, 0], ["S", "4c", 0.25, 0.25, 0.25]], "relaxed_in": "r²SCAN", "starting_structure": "a measured one from the Crystallography Open Database"}, "values": {"host_band_gap_eV": 2.11, "stable_charges": [3, 2, 1, 0], "further_charges_may_be_stable": true, "transition_levels": [{"charges": "+3/+2", "above_valence_band_eV": 0.01, "below_conduction_band_eV": 2.1}, {"charges": "+2/+1", "above_valence_band_eV": 1.1, "below_conduction_band_eV": 1.01}, {"charges": "+1/0", "above_valence_band_eV": null, "below_conduction_band_eV": null}], "capture_of_a_carrier": {"charge_before": 1, "captures": "hole", "zero_phonon_line_eV": 1.1, "relaxation_energy_eV": 0.54, "mean_phonon_energy_meV": 30, "huang_rhys_factor": 17.8, "classical_barrier_to_nonradiative_capture_eV": 0.15, "emission_peak_if_radiative_eV": 0.56, "emission_width_at_300_K_eV": 0.41}}, "ground_state": {"method": "r²SCAN", "program": "our DFT code", "energy_above_hull_meV_per_atom": 0, "magnetic_order": "none"}, "notes_on_the_results": {"notes": ["Charges from +4 to 0 were calculated, in a supercell of 54 atoms whose images lie 12.5 Å apart. There, at one mean-value k-point, away from Γ, VASP relaxed 32 defect structures with PBEsol, and then, with r²SCAN, the best at each charge that the defect held. A relaxation stops, often at its first step in the second functional, once it is predicted to gain under 4 meV more in the first or 8 meV in the second, and that gain is counted. One that runs out of steps may have up to 50 meV left. The size correction (after Kumagai and Oba) uses a static permittivity of 9.1.", "VASP then relaxed the perfect cell and five of the defect's structures in HSE06, on the same lattice. The perfect cell's atoms hardly moved. The valence-band top is the perfect cell's highest level, moved by r²SCAN's step from its k-point to the true top, and the gap of 2.1 eV is HSE06's by our DFT code.", "With r²SCAN, VASP also relaxed the states that are stable or nearly so in a larger supercell, of 128 atoms whose images lie 16.6 Å apart, and corrected them likewise. That changed their energies by −0.07 eV at +3, 0.00 eV at +2 and +0.01 eV at +1. HSE06 wasn't run in that cell, and its energies at those charges are given the same changes.", "As the Fermi level rises through the gap, the defect's charge goes from +3 to +2, then +1, then 0. (+3/+2) lies 0.01 eV above the valence-band top and 2.10 eV below the conduction-band bottom. (+2/+1) lies 1.10 eV above the valence-band top and 1.01 eV below the conduction-band bottom. (+1/0) isn't settled: at a charge of 0, a further electron may well be held like the one before it, but this method can't show by how much. It isn't known whether the defect can turn negative.", "Counting from the valence-band top, the study from r²SCAN's energies, in the same gap, has (+3/+2) at 0.25 eV; (+2/+1) at 1.05 eV; (+1/0) not settled.", "At a charge of +3, with three unpaired electrons and 94% of the atoms' spin on one Cr, it has 4 S at 2.29 to 2.35 Å. At a charge of +2, with four unpaired electrons and 98% of the atoms' spin on one Cr, it has 4 S at 2.39 to 2.48 Å. At a charge of +1, with five unpaired electrons and 97% of the atoms' spin on one Cr, it has 4 S at 2.53 Å and 6 Cd at 3.05 to 3.08 Å.", "The defect's own relaxation in HSE06 gained 0.01 eV at +4, 0.00 eV at +3, 0.00 eV at +2, 0.01 eV at +1 and 0.02 eV at 0.", "At a charge of +1 the defect can capture a hole from the valence-band top, which frees 1.10 eV. The atoms then move, by 2.9 amu^½ Å in mass-weighted distance, and give 0.54 eV to phonons, so the emission peaks at 0.56 eV. Of that relaxation, 0.17 eV is the correction for the cell's size, mostly for the ions' polarisation beyond it. The motion and its forces are only those within the cell. By the forces that set off that motion, the phonons' mean energy is 30 meV, and so the Huang–Rhys factor is 18. That makes the band 0.30 eV wide at half its height in the cold, and 0.41 eV at 300 K. The two states' parabolas cross 0.15 eV up, which is the classical barrier to capture without light. Any error in HSE06's gap passes into these energies. Stiff modes rule the phonons' mean energy, so the Huang–Rhys factor is a lower bound. This isn't the light of a transition within Cr's own d or f shells, which wasn't calculated. In our one test, HSE06 put the emission of C in GaN 0.6 eV too low.", "Where Cr has a partly filled d or f shell, its levels are less sure, since its starting structures and spins come from semilocal functionals, and a hybrid too can misplace such a shell. That near the valence-band top, and at so high a charge, (+3/+2) may not lie in the gap at all, given the error of the correction for the cell's size.", "These further numbers aren't settled. By HSE06's own states, at +4, +3, +2, +1 and 0, (+1/0) lies 1.33 eV inside the conduction band.", "Another form of this crystal is 3 meV per atom lower, so this one may be unstable to a distortion that this supercell can't hold.", "The functionals r²SCAN, HSE06 and DD-RSH-CAM agree that this defect can turn positive (a donor level), but not on its charges: in r²SCAN and HSE06 it is stable at a charge of +3, +2, +1 and 0; in DD-RSH-CAM at +2, +1 and 0. A level counts here however deep it is, and needn't dope the crystal. Further charges may be stable in each. Of the levels that can be compared, (+2/+1) differs most: r²SCAN, HSE06 and DD-RSH-CAM put it 50%, 52% and 69% of the way up their gaps, and differ by 19% of the gap. Levels that aren't settled in r²SCAN, HSE06 or DD-RSH-CAM are left out of this comparison, and the functionals may differ more on those. These results aren't independent: each hybrid starts from r²SCAN's structures and spins and tries no other charge, and r²SCAN takes HSE06's band edges.", "Across a series of dopants between the atoms in this crystal, r²SCAN, HSE06 and DD-RSH-CAM mostly agree on the trend of the levels that all three give as values. Among 5 dopants, 17 pairs of those levels have the same charges and lie at least 5% of the gap apart in some functional, and all three put 16 of these pairs in the same order. That leaves out any level that one of them doesn't settle, on which they may agree less."]}, "run_times": {"this_property": ["Our DFT code, r²SCAN single point (2 atoms, 6×6×6 k-mesh): 3 s on 4 vCPUs (AMD EPYC).", "Our DFT code, HSE06 single point (2 atoms, 6×6×6 k-mesh): 4 s on 16 vCPUs (AMD EPYC).", "Our DFT code, r²SCAN single point with band energies (2 atoms, 7×7×7 k-mesh, bands at 4 k-points): 4 s on 4 vCPUs (AMD EPYC).", "Our DFT code, r²SCAN DFPT Γ-point phonons, permittivity and Born charges with their ground state (2 atoms, 7×7×7 k-mesh, 9×9×9 k-mesh for the density and further k-points of its own for the field's response): 11 s on 4 vCPUs (AMD EPYC).", "pydefect, finite-size charge corrections, 40 runs: 1 to 4 s each on 4 vCPUs (AMD EPYC), summing to 96 s.", "Its runs, timed or not, include those on the perfect crystal, and the semilocal search for the defect's structures."]}}